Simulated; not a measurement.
{"formula": "TiVMnCo", "space_group": "P4mm", "property": "electric field gradients and quadrupole couplings", "method": {"name": "r²SCAN", "program": "dft", "known_error": "In our tests on 74 crystals, none a known magnet or with a U, 83 quadrupole couplings lay typically 10% from the measured ones, but small ones can be far off, and in four salts with nearly degenerate d orbitals Fe's Mössbauer splittings were mostly 1.6 to 3 times too large."}, "notes": ["The gradients are for atoms at rest. Vzz is the tensor's principal value of largest size. A coupling is the size of eQVzz/h, for the isotope's tabulated quadrupole moment Q (Stone, IAEA, INDC(NDS)-0833, 2021).", "The gradients are those of the magnetic state, whose order, uneven filling of the orbitals or slight distortion can give a site a gradient or an asymmetry that the structure's symmetry forbids. Where it makes a site's atoms differ, the largest is given. An NQR line leaves out the hyperfine field of that order, which would split it.", "The remaining notes are on the crystal's structure and ground state.", "r²SCAN puts the magnetic metals Cr, Fe and Co too low in energy beside many of their compounds, so one that has been made can seem unstable, most of all where that element is among its competing phases.", "r²SCAN can give a metal moments that are too large, or that the real one lacks, and can choose the wrong order."], "caution": "Some of these results are doubtful; see the notes after them.", "values": {"sites": {"Ti": {"Vzz_1e21_V_per_m2": 0.45, "asymmetry": 0.0, "isotope": "49Ti", "quadrupole_coupling_size_MHz": 2.66, "highest_NQR_line_MHz": 0.57}, "V": {"Vzz_1e21_V_per_m2": 0.95, "asymmetry": 0.0, "Vzz_axis": "along c", "isotope": "51V", "quadrupole_coupling_size_MHz": 1.2, "highest_NQR_line_MHz": 0.257}, "Mn": {"Vzz_1e21_V_per_m2": 0.75, "asymmetry": 0.0, "isotope": "55Mn", "quadrupole_coupling_size_MHz": 5.97, "highest_NQR_line_MHz": 1.79}, "Co": {"Vzz_1e21_V_per_m2": -0.72, "asymmetry": 0.0, "isotope": "59Co", "quadrupole_coupling_size_MHz": 7.36, "highest_NQR_line_MHz": 1.58}}}, "structure": {"cell": {"a": 2.925, "c": 5.809}, "sites": [["Ti", "1a", 0, 0, 0], ["V", "1a", 0, 0, 0.4907], ["Mn", "1b", 0.5, 0.5, 0.2612], ["Co", "1b", 0.5, 0.5, 0.7416]], "relaxed_in": "r²SCAN", "starting_structure": "a calculated one from the Alexandria database"}, "ground_state": {"method": "r²SCAN", "program": "dft", "energy_above_hull_meV_per_atom": 112, "magnetic_order": "ferrimagnetic"}, "notes_on_the_results": {"notes": ["By Löwdin's projections, V's d orbitals hold 3.97 electrons, and dxy + dx²−y² − (dxz + dyz)/2 − dz² is +0.02, with z along the axis of Vzz. These counts move charge from anions to cations, so they compare only between sites with like neighbours, and to about 0.03 electron. A positive imbalance makes Vzz more positive, but uneven p orbitals, which aren't counted, often outweigh it.", "At Ti, Mn and Co, a coarser mesh of k-points may change the gradient by up to a quarter, or by 0.04 × 10²¹ V/m² where it is small."]}, "run_times": {"this_property": ["r²SCAN single point with electric field gradients, 2 runs (4 atoms, spin-polarised): 76 s (7,938 k-points) and 3.0 min (20,384 k-points) on 16 vCPUs.", "r²SCAN single point (4 atoms, 4,096 k-points, spin-polarised): 2.7 min on 4 vCPUs (AMD EPYC).", "Together these used 78 vCPU-minutes."]}}